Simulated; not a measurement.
{"formula": "InGa2As3", "space_group": "Cc", "property": "point defect", "of": {"defect": "interstitial H"}, "method": {"name": "DD-RSH-CAM supercell at one k-point, with the atoms held where r²SCAN+rVV10 left them after a search in PBEsol, and corrected for its size", "program": "VASP 6.6.1, with our DFT code for the band gap and the permittivities, and pydefect 0.10.1 for the correction", "known_error": "Hydrogen's levels were 0.13 eV from measured ones on average in eight semiconductors."}, "notes": ["Charges from +1 to −1 were calculated, in a supercell of 48 atoms whose images lie 10.8 Å apart. There, at one mean-value k-point, away from Γ, VASP relaxed eleven defect structures with PBEsol, and then, with r²SCAN+rVV10, the best at each charge that the defect held. A relaxation stops, often at its first step in the second functional, once it is predicted to gain under 4 meV more in the first or 8 meV in the second, and that gain is counted. One that runs out of steps may have up to 50 meV left. The size correction (after Kumagai and Oba) uses a static permittivity of 14.3 to 14.4 by axis.", "Only its likeliest places were calculated, so a lower one may have been missed. Only the nearest neighbours are listed, so longer bonds may be left out."], "caution": "The crystal's structure or ground state is in some doubt; see the notes after the results.", "values": {"host_band_gap_eV": 1.15, "stable_charges": [1, -1], "transition_levels": [{"charges": "+1/-1", "above_valence_band_eV": 0.95, "below_conduction_band_eV": 0.2}]}, "structure": {"cell": {"a": 7.085, "b": 12.295, "c": 7.073, "beta": 109.27}, "sites": [["In", "4a", 0, 0.086, 0], ["Ga", "4a", 0.0003, 0.417, -0.0001], ["Ga", "4a", 0.4992, 0.246, -0.0006], ["As", "4a", 0.364, 0.4071, 0.1102], ["As", "4a", 0.3675, 0.2399, 0.6302], ["As", "4a", 0.3918, 0.0817, 0.1321]], "relaxed_in": "r²SCAN+rVV10", "starting_structure": "a calculated one from the Alexandria database"}, "ground_state": {"method": "r²SCAN+rVV10", "program": "our DFT code", "energy_above_hull_meV_per_atom": 11, "magnetic_order": "none"}, "notes_on_the_results": {"notes": ["VASP then ran DD-RSH-CAM on three of the defect's structures and on the perfect cell, with the atoms held. Those are the states that were stable in r²SCAN or might become so, and the hybrid hasn't tested any other charge. The valence-band top is the perfect cell's highest level, moved by r²SCAN's step from its k-point to the true top, and the gap of 1.2 eV is DD-RSH-CAM's by our DFT code. DD-RSH-CAM's share of exact exchange falls from 100% at short range to 8% at long range, which is the inverse of the crystal's electronic permittivity, and is half way between at 0.4 Å.", "As the Fermi level rises through the gap, the defect's charge goes from +1 to −1. (+1/−1) lies 0.95 eV above the valence-band top and 0.20 eV below the conduction-band bottom. It takes more than one electron at once (negative U), and there the charge 0 lies 0.19 eV higher by a hydrogen-like estimate.", "Counting from the valence-band top, the study from r²SCAN+rVV10's energies, in HSE06's gap of 1.0 eV, has (+1/−1) at 0.79 eV. That puts (+1/−1) 0.22 eV below HSE06's conduction-band bottom.", "At a charge of +1, it has 1 As at 1.50 Å. At a charge of −1, it has 1 Ga at 1.63 Å.", "The remaining notes are on the crystal's structure and ground state.", "At its size, the gap in r²SCAN+rVV10 is typically 20 to 40% too narrow, by our tests, and can be under half the real one."]}, "run_times": {"this_property": ["Our DFT code, r²SCAN DFPT permittivity and Born charges with their ground state (12 atoms, 135 k-points, further k-points of its own for the field's response): 2.9 min on 16 vCPUs (AMD EPYC).", "Our DFT code, RPA@r²SCAN dielectric matrix at one q-point with its ground state (12 atoms, 3 k-points, 1,213 empty bands, 150 eV screening cutoff): 49 s on 16 vCPUs (AMD EPYC).", "Our DFT code, DD-RSH-CAM single point (12 atoms, 4×4×4 k-mesh): 4.7 min on 16 vCPUs (AMD EPYC).", "Our DFT code, DD-RSH-CAM's screened stand-in single point with band energies (12 atoms, 4×4×4 k-mesh, bands at 2 k-points): 5.9 min on 16 vCPUs (AMD EPYC).", "Our DFT code, r²SCAN single point, 2 runs (12 atoms): 11 s (36 k-points) and 29 s (135 k-points) on 4 vCPUs (AMD EPYC).", "Our DFT code, r²SCAN single point with band energies (12 atoms, 100 k-points, bands at 150 k-points): 32 s on 16 vCPUs (AMD EPYC).", "Our DFT code, r²SCAN single point with band energies, 2 runs (12 atoms): 19 s (4×4×4 k-mesh, bands at 4 k-points) and 25 s (100 k-points, bands at 5 k-points) on 4 vCPUs (AMD EPYC).", "Our DFT code, HSE06 single point with band energies (12 atoms, 4×4×4 k-mesh, bands at 2 k-points): 3.1 min on 16 vCPUs (AMD EPYC).", "Our DFT code, r²SCAN DFPT Γ-point phonons, permittivity and Born charges with their ground state (12 atoms, 135 k-points, further k-points of its own for the field's response): 3.8 min on 16 vCPUs (AMD EPYC).", "pydefect, finite-size charge corrections, 17 runs: 2 to 4 s each on 4 vCPUs, summing to 42 s.", "Its runs, timed or not, include those on the perfect crystal, and the semilocal search for the defect's structures."]}}